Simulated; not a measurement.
{"formula": "SiO2", "space_group": "P4_32_12", "property": "Pockels effect", "method": {"name": "r²SCAN perturbation theory for χ⁽²⁾, the Raman tensors, the Born charges and the vibrations at Γ, in a clamped cell at 0 K and at low optical frequency", "program": "The DFT code, with our own scripts for combining those by Veithen, Gonze and Ghosez's formula", "known_error": "In our tests on ten bulk crystals with gaps over 1.5 eV in r²SCAN, a main entry was typically 16% from the measured one and 0.6 to 1.3 times it, but three or four times off against films of AlN and GaN, and other entries were rougher."}, "notes": ["r is in Voigt's notation, with x, y and z along a, b and c. Symmetry gives the entries that aren't listed, and all change sign in the inverted crystal.", "Each largest value is over all polarisations of the light and directions of the field. The field's sense, which isn't given, is the one that makes r positive, and its parts' signs follow that.", "A field E changes the refractive index n by −n³rE/2.", "The remaining notes are on the crystal's structure and ground state.", "A real form can lie above another if it is made at high pressure or temperature. DFT can also misrank two forms, as r²SCAN puts rutile above anatase, and hcp Co above bcc.", "The gap in r²SCAN is typically 20 to 30% too narrow, by our tests."], "caution": "Some of these results are doubtful; see the notes after them.", "structure": {"cell": {"a": 7.527, "c": 8.645}, "sites": [["Si", "4a", 0.085, 0.085, 0], ["Si", "8b", 0.1194, 0.6749, 0.999], ["O", "8b", 0.0576, 0.3753, 0.404], ["O", "8b", 0.1191, 0.8836, 0.4521], ["O", "8b", 0.1359, 0.2057, 0.1469]], "relaxed_in": "r²SCAN", "starting_structure": "a measured one from the Crystallography Open Database"}, "values": {"largest_r_pm_per_V": 0.15, "largest_n3r_pm_per_V": 0.51, "largest_n3r_over_the_permittivity_along_the_field_pm_per_V": 0.11, "of_the_largest_r": {"light_polarised": "at θ = 45° from z, at any φ", "field": "at θ = 90° from z and at the light's φ plus 90°", "electrons_part_pm_per_V": 0.0, "ions_part_pm_per_V": 0.15, "clamped_permittivity_along_the_field": 4.5, "vibrations_that_give_most": [{"frequency_cm-1": 31, "part_pm_per_V": 0.09, "kinetic_energy": "84% on O and 16% on Si"}, {"frequency_cm-1": 58, "part_pm_per_V": 0.07, "kinetic_energy": "84% on O and 16% on Si"}, {"frequency_cm-1": 111, "part_pm_per_V": -0.05, "kinetic_energy": "72% on O and 28% on Si"}]}, "r_pm_per_V": {"r41": 0.15}, "electrons_parts_pm_per_V": {"r41": 0.0}, "ions_parts_pm_per_V": {"r41": 0.15}, "refractive_indices_for_light_polarised": {"across c": 1.511, "along c": 1.502}}, "measured": ["Measured on SiO2 (quartz, P3121): refractive index 1.46 (single crystal, at 4300 nm, in the basal plane).", "Measured on SiO2 (quartz, P3121): refractive index 1.55 (along c, typical value).", "Measured on SiO2 (quartz, P3121): refractive index 1.553 (single crystal, at 450 nm, in the basal plane).", "Measured on SiO2 (quartz (low, trigonal), P3121): refractive index 1.5533 (single crystal, at 589 nm, along c).", "Measured on SiO2 (P3121): refractive index 1.544 (powder, at 589 nm, in the basal plane, grain immersion in white light).", "Measured on SiO2 (phase not stated): refractive index 1.55 (single crystal, at 633 nm, along c)."], "ground_state": {"method": "r²SCAN", "program": "dft", "energy_above_hull_meV_per_atom": 11, "magnetic_order": "none"}, "notes_on_the_results": {"notes": ["The electrons' response keeps r²SCAN's own gap, which is about 6.4 eV on its k-mesh, though a mesh can miss the band edges. The cell is clamped, as above its acoustic resonances, so the part that a piezoelectric strain adds is left out.", "An error of 0.06 eV/Å² in the force constants could change the largest r by up to about 0.11 pm/V.", "The product n³r is largest for about the same light and field as r.", "The ratio of n³r to the clamped permittivity along the field is largest for about the same light and field as r.", "The remaining notes are on the crystal's structure and ground state.", "In a separate calculation of its elastic constants at 0 K, a strain lowered the structure's energy, so it came out mechanically unstable. These values are for it undistorted.", "The crystal lies 11 meV per atom above another structure of this formula, a measured one (COD 9005017) in space group P3_221."]}, "run_times": {"this_property": ["r²SCAN DFPT Raman tensors and χ⁽²⁾ with their ground state (36 atoms, 2×2×2 k-mesh, 4×4×4 k-mesh for the field's response in a reduced basis): 22 min on 16 vCPUs (AMD EPYC).", "r²SCAN DFPT Γ-point phonons, permittivity and Born charges with their ground state (36 atoms, 3×3×3 k-mesh): 9.3 min on 16 vCPUs (AMD EPYC).", "Together these used 8.2 vCPU-hours."]}}